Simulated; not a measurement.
{"formula": "W3MoS8", "space_group": "P-6m2", "property": "vacancy", "of": {"defect": "Mo vacancy", "charge": 0}, "method": {"name": "r²SCAN+rVV10 supercell, relaxed in a fixed cell", "program": "dft", "known_error": "In 25 pure metals the vacancy's energy was 0.3 eV from the measured one on average and up to 1.1 eV off, and five vacancies other than O's in compounds with a gap were 0.2 to 1.1 eV too low; no alloy or metallic compound was checked, and of magnetic compounds only two oxides, whose O vacancies were 0.3 and 0.9 eV too high."}, "notes": ["It is in a supercell of 108 atoms that repeats every 9.5 Å.", "In the compound the chemical potential of Mo is at most its element's, and wherever it is lower, the vacancy costs less by as much.", "This functional tends to spread holes that may really be localised, with a distortion and a deep level, and no starting structure was made to localise a single one.", "Only the neutral defect was calculated, though in a crystal with a gap a charged one may cost less.", "The values leave out spin–orbit coupling."], "caution": "The crystal's structure or ground state is in some doubt; see the notes after the results.", "values": {"formation_energy_with_its_atom_put_in_its_element_eV": 7.37, "the_same_with_no_atom_moved_eV": 7.49, "element_as": "bcc Mo (space group Im-3m)", "change_of_net_moment_muB": 0.0}, "structure": {"cell": {"a": 3.171, "c": 24.954}, "sites": [["W", "1a", 0, 0, 0], ["W", "2h", "1/3", "2/3", 0.2503], ["Mo", "1b", 0, 0, 0.5], ["S", "2g", 0, 0, 0.1877], ["S", "2g", 0, 0, 0.3129], ["S", "2h", "1/3", "2/3", 0.0626], ["S", "2h", "1/3", "2/3", 0.4376]], "relaxed_in": "r²SCAN+rVV10", "starting_structure": "an ordered model of a disordered alloy, made by putting other elements into a structure from the Materials Project or the Crystallography Open Database and relaxing it with the learned potential PET-OMat"}, "ground_state": {"method": "r²SCAN+rVV10", "program": "dft", "energy_above_hull_meV_per_atom": 0, "magnetic_order": "none"}, "notes_on_the_results": {"notes": ["Relaxing moves the nearest atoms: 6 S by 0.04 Å outwards.", "The crystal's gap in r²SCAN+rVV10 is 0.95 eV, and the vacancy leaves 2.0 empty states in it, about 0.4 eV above the valence band, and 4.0 holes in the valence band or near it. Electrons or holes crowd the band of so small a cell, and an estimate of that, 0.15 eV, has been taken off the energy. Even so, the vacancy's energy can lie 0.5 eV from a lone one's.", "A learned potential (PET-OMat) gave DFT its first guess. It also pushed the atoms around this vacancy to look for other minima, and the lowest that it reached in that way led DFT to a higher form. Five further starting structures for DFT had a new bond or two between the vacancy's anions. Those gave no clearly lower form. Also relaxed: the same site from a starting structure with bonded anions, 0.01 eV higher (its largest move is S's 0.06 Å); the same site from a pushed guess, 0.24 eV higher (its largest move is S's 0.65 Å and its shortest new contact is S–S at 2.06 Å); the same site from a starting structure with bonded anions, 0.93 eV higher (its largest move is S's 0.55 Å and its shortest new contact is S–S at 2.10 Å).", "The remaining notes are on the crystal's structure and ground state.", "At its size, the gap in r²SCAN+rVV10 is typically 20 to 40% too narrow, by our tests, and can be under half the real one."]}, "run_times": {"this_property": ["The learned potential PET-OMat, relaxations of a supercell with a vacancy (107 atoms, 1 defect position): 51 s on 16 vCPUs (AMD EPYC).", "r²SCAN+rVV10 relaxation in a fixed cell, 11 runs (9 k-points): from 63 s (108 atoms, 5 steps) to 5.7 min (107 atoms, spin-polarised, 7 steps) on 16 vCPUs (AMD EPYC), summing to 32 min.", "r²SCAN+rVV10 single point, 17 runs (107 atoms): from 32 s (9 k-points) to 4.0 min (9 k-points, spin-polarised) on 16 vCPUs (AMD EPYC), summing to 40 min.", "r²SCAN+rVV10 single point, 2 runs (12 atoms): 9 s (81 k-points) and 14 s (288 k-points) on 4 vCPUs (AMD EPYC).", "Together these used 19 vCPU-hours.", "Its runs, timed or not, include those on the perfect crystal, but not any shared ones behind its element's energy."]}}